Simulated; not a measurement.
{"formula": "YRh3Ge2", "space_group": "P6_3/mmc", "property": "orbital make-up of the electronic states", "method": {"name": "r²SCAN, with Löwdin's projections of the states", "program": "our DFT code", "known_error": "In our tests on 61 crystals, our DFT code and VASP agreed within 0.05 eV on a centre and 1 point on a share nine times in ten, but another choice of orbitals often changes a share by 10 to 60% of itself, and typically moves a centre by 0.1 eV, or by 0.3 for an early metal's d and 0.7 for a metal's p."}, "notes": ["Our DFT code projects the states on free atoms' orbitals, made orthogonal by Löwdin's method, and our own script averages over energy, so counts and shares are approximate.", "A shell's centre is the mean energy of the middle 80% of its filled states, over all its element's atoms, and its marks are the means around their 10% and 90% points. Its count includes its share of the bonds, so a formally empty shell has one too.", "Energies are from the Fermi level, and states are counted down to −12 eV, or −17 for Y 4d, Ge 4s and Ge 4p. A shell may have gaps between its marks, so its centre is a mean and needn't be a level. Weight in a distant band can pull a mark far out, and the centre too.", "Densities of states are of both spins, and are converged to about 5%, except beside narrow peaks and in dips. Those at the Fermi level are averaged over about 0.1 eV, so beside a steep edge they take in its tail.", "The rest of the states lies in shells that aren't named, such as most elements' outer s, or in no orbital, as between the atoms. Most metals' empty p shells aren't projected on, so their neighbours' counts and shares take in part of that weight.", "The d shell of Y is wide enough to take in part of the neighbours' states, so its weight in the filled states and at the Fermi level can be too high."], "values": {"filled_shells": {"Y 4d": {"electrons_per_atom": 2.0, "centre_eV": -2.73, "lower_mark_eV": -7.0, "upper_mark_eV": -0.5}, "Rh 4d": {"electrons_per_atom": 8.4, "centre_eV": -2.68, "lower_mark_eV": -4.9, "upper_mark_eV": -1.1}, "Ge 4s": {"electrons_per_atom": 1.3, "centre_eV": -9.49, "lower_mark_eV": -10.8, "upper_mark_eV": -5.0}, "Ge 4p": {"electrons_per_atom": 2.7, "centre_eV": -3.87, "lower_mark_eV": -6.0, "upper_mark_eV": -0.9}}, "states_at_the_fermi_level_per_eV_per_atom": 0.36, "mean_states_per_eV_per_atom_in_ranges_from_the_fermi_level": {"−1.5 to 0 eV": 0.8, "−0.3 to 0 eV": 0.43, "0 to 0.3 eV": 0.31, "0 to 1.5 eV": 0.41}, "shares_at_the_fermi_level_percent": {"Rh 4d": 42, "Ge 4p": 25, "Y 4d": 17, "Ge 4s": 3, "the rest": 13}, "states_at_the_fermi_level_per_eV_per_atom_of_its_element": {"Y 4d": 0.36, "Rh 4d": 0.31, "Ge 4s": 0.031, "Ge 4p": 0.27}}, "structure": {"cell": {"a": 4.286, "c": 12.278}, "sites": [["Y", "2b", 0, 0, 0.25], ["Rh", "2a", 0, 0, 0], ["Rh", "4f", "1/3", "2/3", 0.1158], ["Ge", "4f", "1/3", "2/3", 0.5888]], "relaxed_in": "r²SCAN", "starting_structure": "a calculated one from the Alexandria database"}, "ground_state": {"method": "r²SCAN", "program": "our DFT code", "energy_above_hull_meV_per_atom": 37, "magnetic_order": "none"}, "notes_on_the_results": {"notes": ["Within 1.5 eV of the Fermi level the density of states, per eV and atom and averaged over about 0.1 eV, is highest (1.55) at −1.25 eV. It stays above half of that from −2.68 to −0.83 eV, which reaches beyond those 1.5 eV. Within 1.5 eV of the Fermi level it is lowest (0.24) at +0.50 eV.", "The remaining notes are on the crystal's structure and ground state.", "The crystal lies 37 meV per atom above another structure of this formula, one built by analogy with a form of YRh₃Si₂, in space group Imma."]}, "run_times": {"this_property": ["Our DFT code, r²SCAN single point with density of states (12 atoms, 300 k-points, 1,944-point k-mesh for the density of states): 25 s on 16 vCPUs (Intel Xeon)."]}}